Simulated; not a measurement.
{"formula": "Pd8PtSb2", "space_group": "C2/m", "property": "Bader charges", "method": {"name": "r²SCAN, with Bader's analysis of the density", "program": "our DFT code", "known_error": "In our tests on over 100 crystals, our DFT code's and VASP's mean charges of an element differed by 0.01 e in the median, and by about 0.3 e at most, in perchlorates, where our DFT code's match a calculation with all the electrons."}, "notes": ["Sites are numbered by element in the order of the structure's list, and are given only where an element's atoms differ by 0.05 e or more.", "A Bader charge is not an oxidation state: in a salt it's usually smaller, and in an alloy it also counts how the atoms share the space.", "Our own script averages the atoms' charges, and gives any maximum of the density on a bond between two like atoms of a non-metal or metalloid to those atoms.", "Electrons between the atoms, as in an electride, count as an atom's unless the density has a maximum there.", "The values leave out spin–orbit coupling."], "structure": {"cell": {"a": 14.429, "b": 4.072, "c": 6.487, "beta": 110.96}, "sites": [["Pd", "4i", 0.0911, 0, 0.4532], ["Pd", "4i", 0.1732, 0, 0.9196], ["Pd", "4i", 0.348, 0, 0.7832], ["Pd", "4i", 0.4639, 0, 0.256], ["Pt", "2a", 0, 0, 0], ["Sb", "4i", 0.2958, 0, 0.3314]], "relaxed_in": "r²SCAN", "starting_structure": "a calculated one from the Alexandria database"}, "values": {"mean_charges_e": {"Pd": -0.13, "Pt": -0.3, "Sb": 0.69}, "charges_of_unlike_sites_e": {"Pd1": -0.15, "Pd2": -0.17, "Pd3": -0.13, "Pd4": -0.08}, "mean_basin_volumes_Å3": {"Pd": 15.8, "Pt": 18.1, "Sb": 16.9}}, "ground_state": {"method": "r²SCAN", "program": "our DFT code", "energy_above_hull_meV_per_atom": 52, "magnetic_order": "none"}, "notes_on_the_results": {"notes": ["The remaining notes are on the crystal's structure and ground state.", "Another structure of this formula, one from Alexandria in space group Immm, lies 31 meV per atom below the crystal."]}, "run_times": {"this_property": ["Our DFT code, r²SCAN single point with Bader charges (11 atoms, 512 k-points): 27 s on 16 vCPUs (Intel Xeon)."]}}